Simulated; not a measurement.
{"material": "amorphous SiO₂/largely crystalline HfO₂ with an oxide layer of 50% B and 50% La", "family": "dipole layers between amorphous silica and largely crystalline hafnia", "design": {"dopant": "B", "codopant": "La", "share": 50}, "added_cations_1e14_per_cm2": {"B": 3.63, "La": 3.63}, "method": "Learned potentials made this structure. NEP89 quenched the two films, and PET-MAD relaxed them, and then, with every mass set to 25 u, melted the middle of the stack at 5000 K, held it at 3200 K for 4.5 ps, cooled it to 1400 K in 9 ps and then to 100 K, and relaxed it. r²SCAN at 500 eV (PAW, Γ point, dipole correction) then relaxed it for up to 12 steps, towards 0.12 eV/Å. Atoms tagged 0 stayed where the potentials put them, and those tagged 2 moved as one body. The undoped stacks' and crystalline oxides' values were calculated beforehand in the DFT code, with the same PAW files. A threshold shift is the vacuum step of a blank, which is the same stack with a layer of HfO₂, less this stack's.", "check_against_measurements": "This method missed its check: for six elements, differences between mean shifts were 0.32 V off, where 0.25 was allowed and predicting no change gives 0.44. That supports a large change's direction, and not its size. The other quantities are unchecked.", "limits": "There is no silicon channel, gate metal or fixed charge, and the layer was put at the interface by hand. The potentials have no explicit long-range electrostatics. PET-MAD's energies favour large dipoles more than r²SCAN's do, so it probably exaggerates differences between layers. The slab's free faces can set its gap. The melt's height is fixed by an assumed volume for each oxide, which the added thickness mostly repeats.", "note": "This is one small glass. Its step scatters from glass to glass by 0.6 to 1.2 V, depending on the layer, so only the mean of many is a prediction. A state's shares are as the DFT code divides it among the atoms, and another division would give other shares.", "zero_of_the_shifts": "The blank only adds HfO₂ to HfO₂, which should shift nothing, yet its vacuum step lies 0.26 ± 0.05 V from that of the stack with no layer, for an unknown cause. So the zero of these shifts is unsure by about that much, and those from the blank were mostly more negative than the measured ones.", "threshold_shift_of_all_cells_V": {"mean": -0.439, "standard_error": 0.071, "cells": 127, "mean_from_the_stack_with_no_layer": -0.179}, "r2SCAN": {"vacuum_step_hafnia_less_silica_eV": -1.591, "slab_gap_eV": 4.188, "highest_filled_state_shares": {"O": 0.94, "Si": 0.01, "Hf": 0.03, "La": 0.02, "B": 0.0}, "lowest_empty_state_shares": {"O": 0.36, "Si": 0.0, "Hf": 0.41, "La": 0.23, "B": 0.0}, "threshold_shift_V": -0.089, "largest_force_left_eV_per_angstrom": 0.796, "dopants": {"B": {"effective_coordination_number": 2.99, "oxygen_bond_angstrom": 1.379, "share_of_its_oxygens_on_Si": 0.67, "share_of_its_oxygens_on_Hf": 0.33}, "La": {"effective_coordination_number": 4.61, "oxygen_bond_angstrom": 2.403, "share_of_its_oxygens_on_Si": 0.47, "share_of_its_oxygens_on_Hf": 0.53}}, "Si_O_Si_bridges": 41, "oxygens_on_one_Si": 14, "O_O_bonds": 0}, "structure_from_the_learned_potentials": {"cell_angstrom": [10.5, 10.5, 29.0], "elements": "O O Si O O Si O Si Si O O O Si O O O O O O O O O O Si O O O O O Si Si O Si Si O O O O Si O O O O Si Si O Si Si Si O O Si Si O Si O O O Si O O O Si O Si O O Si O O O Si O O Hf O O O Hf O Hf O O O O O O Hf O O Hf O O O O O Hf O Hf O Hf O Hf O Hf Hf O Hf Hf Hf O Hf O O Hf O O Hf O Hf O Hf O O O O O O O O Hf Hf O Hf O O O O Hf O Hf O O O O O La O O B La La La O O B O O O B O O B O", "tags": "10111001000001111011110001100110010111100010001010000010110100100001101012122121121112211211112112221122221222212121212211221221111211122221121211111111111111111111", "positions_angstrom": [[7.082, 9.466, 14.065], [4.267, 9.809, 8.74], [4.656, 0.398, 9.892], [10.311, 4.238, 16.412], [1.182, 2.382, 13.431], [1.011, 0.326, 6.693], [6.202, 9.382, 6.82], [10.155, 0.279, 11.258], [4.406, 6.244, 7.161], [1.91, 1.123, 5.591], [3.037, 5.492, 7.552], [6.726, 3.792, 5.132], [10.164, 8.204, 6.58], [1.036, 6.297, 10.022], [0.414, 9.975, 12.433], [2.414, 9.41, 10.524], [9.45, 3.631, 13.65], [7.624, 4.59, 7.55], [0.635, 0.668, 10.028], [6.884, 6.808, 13.779], [3.264, 1.259, 9.802], [9.658, 1.699, 11.849], [8.337, 10.475, 7.81], [10.288, 6.881, 9.121], [7.386, 8.302, 8.859], [1.884, 3.945, 9.288], [8.92, 9.889, 10.636], [5.408, 3.419, 7.414], [9.9, 5.67, 8.116], [1.475, 9.427, 13.532], [7.532, 8.215, 13.194], [10.489, 1.35, 7.398], [3.357, 1.663, 6.118], [1.512, 4.829, 10.594], [8.288, 2.269, 6.478], [6.644, 2.396, 14.372], [2.795, 4.958, 11.588], [6.087, 1.124, 9.628], [8.159, 8.467, 10.323], [9.252, 4.658, 5.628], [2.946, 2.609, 7.399], [0.332, 9.541, 5.967], [4.566, 10.101, 11.322], [2.288, 4.052, 7.727], [7.985, 3.82, 6.16], [8.599, 2.178, 9.114], [7.18, 2.272, 10.095], [4.647, 9.438, 7.199], [2.064, 0.155, 9.501], [0.233, 6.815, 5.945], [1.908, 10.267, 7.917], [6.268, 4.406, 8.403], [8.918, 1.454, 7.716], [4.84, 5.424, 5.796], [6.231, 3.055, 12.956], [10.433, 8.205, 8.194], [0.346, 4.067, 11.427], [6.548, 3.758, 9.821], [7.622, 9.087, 7.473], [9.205, 7.236, 10.27], [4.16, 0.255, 6.346], [5.475, 5.844, 8.37], [10.46, 2.953, 12.567], [4.175, 7.852, 6.952], [10.364, 5.351, 6.583], [8.543, 8.26, 6.42], [1.026, 4.237, 6.726], [3.67, 4.696, 12.934], [7.175, 8.241, 11.597], [4.233, 2.712, 5.202], [7.014, 2.286, 11.73], [5.255, 3.833, 5.817], [5.6, 7.61, 20.167], [6.687, 0.733, 23.808], [7.029, 2.503, 19.715], [6.69, 4.232, 23.818], [1.436, 0.731, 23.808], [8.125, 7.698, 20.039], [2.732, 9.473, 23.439], [0.229, 9.441, 18.243], [7.032, 5.937, 19.734], [9.458, 2.481, 22.049], [5.597, 0.788, 20.181], [8.352, 2.61, 18.1], [3.103, 2.562, 18.126], [9.129, 7.733, 23.86], [6.736, 5.979, 21.856], [4.315, 4.183, 18.63], [5.597, 4.221, 20.204], [6.732, 9.482, 21.851], [1.744, 6.011, 19.693], [0.338, 0.707, 20.174], [0.369, 4.262, 20.048], [3.784, 8.282, 16.555], [6.736, 2.489, 21.854], [8.14, 4.242, 19.979], [9.634, 4.187, 18.388], [1.484, 5.977, 21.856], [2.734, 2.476, 23.442], [6.688, 7.734, 23.809], [6.917, 9.448, 19.735], [5.633, 5.869, 18.186], [7.984, 9.479, 23.434], [4.204, 9.475, 22.049], [0.07, 0.73, 22.334], [7.985, 2.479, 23.438], [8.073, 0.711, 19.809], [7.984, 5.98, 23.441], [2.733, 5.974, 23.444], [0.069, 7.73, 22.335], [3.878, 7.727, 23.866], [4.33, 0.857, 18.511], [3.882, 4.225, 23.868], [9.157, 8.036, 13.301], [5.318, 7.727, 22.338], [0.354, 7.737, 20.209], [4.207, 5.977, 22.055], [9.48, 0.681, 18.309], [1.436, 7.726, 23.811], [0.073, 4.23, 22.339], [8.448, 5.965, 18.098], [1.658, 9.569, 19.675], [9.129, 0.727, 23.86], [9.456, 9.481, 22.043], [0.485, 6.235, 18.131], [3.877, 0.722, 23.862], [1.487, 2.486, 21.855], [2.858, 7.796, 19.626], [3.101, 5.771, 17.965], [2.884, 0.749, 19.984], [4.428, 7.542, 18.377], [5.323, 4.229, 22.342], [6.815, 4.624, 13.079], [1.708, 2.448, 19.726], [2.878, 4.256, 20.032], [4.209, 2.479, 22.055], [1.482, 9.478, 21.852], [9.132, 4.228, 23.862], [5.318, 0.727, 22.336], [8.203, 9.334, 18.076], [9.524, 7.749, 18.605], [1.44, 4.229, 23.817], [5.622, 2.519, 18.193], [9.457, 5.98, 22.052], [4.465, 0.188, 16.403], [2.8, 10.007, 17.844], [0.822, 1.798, 15.558], [0.945, 7.898, 13.999], [5.396, 9.423, 18.424], [10.109, 7.518, 14.11], [1.567, 5.948, 15.859], [8.398, 4.717, 15.131], [6.942, 0.493, 15.624], [4.802, 5.926, 12.966], [9.858, 6.583, 15.068], [3.644, 9.632, 16.768], [1.55, 10.287, 14.865], [2.939, 9.224, 12.83], [2.811, 4.829, 14.3], [6.115, 5.813, 13.207], [4.62, 3.333, 12.775], [0.4, 2.295, 18.189], [3.313, 9.552, 11.564], [9.245, 0.832, 16.296]]}, "structure_after_r2SCAN": {"cell_angstrom": [10.5, 10.5, 29.0], "elements": "O O Si O O Si O Si Si O O O Si O O O O O O O O O O Si O O O O O Si Si O Si Si O O O O Si O O O O Si Si O Si Si Si O O Si Si O Si O O O Si O O O Si O Si O O Si O O O Si O O Hf O O O Hf O Hf O O O O O O Hf O O Hf O O O O O Hf O Hf O Hf O Hf O Hf Hf O Hf Hf Hf O Hf O O Hf O O Hf O Hf O Hf O O O O O O O O Hf Hf O Hf O O O O Hf O Hf O O O O O La O O B La La La O O B O O O B O O B O", "tags": "10111001000001111011110001100110010111100010001010000010110100100001101012122121121112211211112112221122221222212121212211221221111211122221121211111111111111111111", "positions_angstrom": [[7.149, 9.547, 13.865], [4.267, 9.809, 8.74], [4.643, 0.363, 9.921], [10.402, 4.096, 15.842], [1.208, 2.393, 12.793], [1.011, 0.326, 6.693], [6.202, 9.382, 6.82], [10.11, 0.23, 11.198], [4.406, 6.244, 7.161], [1.91, 1.123, 5.591], [3.037, 5.492, 7.552], [6.726, 3.792, 5.132], [10.164, 8.204, 6.58], [1.082, 6.335, 9.968], [0.358, 9.943, 12.392], [2.379, 9.341, 10.439], [9.431, 3.647, 13.36], [7.624, 4.59, 7.55], [0.611, 0.631, 9.997], [6.552, 6.913, 13.762], [3.249, 1.225, 9.844], [9.498, 1.646, 11.676], [8.337, 10.475, 7.81], [10.288, 6.881, 9.121], [7.386, 8.302, 8.859], [1.934, 3.932, 9.286], [8.891, 9.816, 10.61], [5.408, 3.419, 7.414], [9.9, 5.67, 8.116], [1.488, 9.406, 13.426], [7.433, 8.175, 13.151], [10.489, 1.35, 7.398], [3.357, 1.663, 6.118], [1.43, 4.833, 10.518], [8.288, 2.269, 6.478], [6.697, 2.755, 14.302], [2.599, 4.891, 11.655], [6.077, 1.095, 9.681], [8.143, 8.401, 10.31], [9.252, 4.658, 5.628], [2.946, 2.609, 7.399], [0.332, 9.541, 5.967], [4.516, 9.996, 11.311], [2.288, 4.052, 7.727], [7.985, 3.82, 6.16], [8.599, 2.178, 9.114], [7.183, 2.257, 10.082], [4.647, 9.438, 7.199], [2.052, 0.136, 9.495], [0.233, 6.815, 5.945], [1.908, 10.267, 7.917], [6.268, 4.406, 8.403], [8.918, 1.454, 7.716], [4.84, 5.424, 5.796], [6.233, 3.202, 12.826], [10.433, 8.205, 8.194], [0.091, 4.125, 11.09], [6.534, 3.735, 9.807], [7.622, 9.087, 7.473], [9.202, 7.184, 10.268], [4.16, 0.255, 6.346], [5.475, 5.844, 8.37], [10.337, 2.963, 12.211], [4.175, 7.852, 6.952], [10.364, 5.351, 6.583], [8.543, 8.26, 6.42], [1.026, 4.237, 6.726], [3.529, 4.453, 12.906], [7.147, 8.126, 11.551], [4.233, 2.712, 5.202], [7.028, 2.325, 11.715], [5.255, 3.833, 5.817], [5.832, 7.251, 19.469], [6.938, 0.387, 23.1], [7.247, 2.154, 19.012], [6.942, 3.886, 23.11], [1.687, 0.385, 23.101], [8.348, 7.354, 19.217], [2.983, 9.127, 22.732], [0.472, 9.077, 17.523], [7.254, 5.59, 19.024], [9.709, 2.135, 21.341], [5.844, 0.438, 19.475], [8.511, 2.314, 17.391], [3.314, 2.212, 17.431], [9.38, 7.387, 23.153], [6.987, 5.633, 21.148], [4.539, 3.836, 17.89], [5.82, 3.863, 19.461], [6.983, 9.137, 21.143], [1.996, 5.683, 19.067], [0.583, 0.365, 19.453], [0.628, 3.919, 19.429], [3.848, 7.931, 15.88], [6.988, 2.143, 21.146], [8.37, 3.892, 19.351], [9.846, 3.825, 17.802], [1.735, 5.631, 21.148], [2.985, 2.131, 22.734], [6.939, 7.388, 23.102], [7.185, 9.12, 19.013], [5.855, 5.541, 17.453], [8.235, 9.133, 22.727], [4.455, 9.129, 21.341], [0.321, 0.385, 21.627], [8.236, 2.133, 22.731], [8.328, 0.391, 19.095], [8.236, 5.634, 22.734], [2.984, 5.628, 22.736], [0.32, 7.384, 21.628], [4.129, 7.381, 23.158], [4.522, 0.492, 17.844], [4.133, 3.879, 23.16], [9.025, 7.773, 13.38], [5.57, 7.381, 21.631], [0.578, 7.414, 19.492], [4.458, 5.631, 21.348], [9.766, 0.312, 17.6], [1.687, 7.38, 23.104], [0.324, 3.884, 21.631], [8.606, 5.536, 17.404], [1.866, 9.2, 18.994], [9.38, 0.381, 23.152], [9.707, 9.135, 21.335], [0.721, 5.851, 17.55], [4.128, 0.376, 23.154], [1.738, 2.141, 21.147], [3.111, 7.456, 18.972], [3.333, 5.482, 17.312], [3.117, 0.415, 19.335], [4.669, 7.227, 17.707], [5.574, 3.883, 21.635], [6.676, 4.812, 12.81], [1.959, 2.112, 19.046], [3.141, 3.912, 19.32], [4.46, 2.133, 21.347], [1.734, 9.132, 21.144], [9.383, 3.882, 23.154], [5.569, 0.381, 21.628], [8.441, 9.078, 17.348], [9.73, 7.408, 17.733], [1.691, 3.884, 23.109], [5.845, 2.125, 17.456], [9.708, 5.634, 21.344], [4.623, -0.155, 15.786], [3.007, 9.626, 17.248], [1.104, 2.021, 15.001], [0.828, 7.988, 14.059], [5.652, 9.065, 17.722], [10.008, 7.671, 14.336], [1.859, 6.087, 15.482], [8.421, 4.806, 14.886], [7.19, 0.69, 15.319], [4.509, 5.789, 13.19], [9.831, 6.979, 15.495], [3.786, 9.304, 16.108], [1.834, 10.39, 14.619], [2.877, 8.89, 12.692], [2.699, 4.274, 14.295], [5.863, 5.865, 13.197], [4.605, 3.241, 12.602], [0.598, 2.05, 17.549], [3.279, 9.386, 11.481], [9.521, 0.643, 15.656]]}, "run_times": ["melt and quench of 2 cells with the learned potential PET-MAD, 64 runs (164 atoms): 2,577 to 6,967 s each on 4 vCPUs (AMD EPYC, Intel Xeon).", "r²SCAN relaxation, 128 runs (164 atoms): 108 to 1,309 s each on 16 vCPUs (AMD EPYC, Intel Xeon).", "HSE06 single point, 4 runs (164 atoms): 462 to 639 s each on 16 vCPUs (AMD EPYC)."]}